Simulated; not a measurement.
{"material": "Al₃Sc(111) on MgWO₄(010) (wolframite structure)", "family": "metal films on ceramics with which they would react", "design": {"metal": "Al3Sc(111)", "substrate": "MgWO4(010)"}, "interface": "Al₃Sc(111) on MgWO₄(010) (wolframite structure)", "metal_structure": "L1₂", "model": "A clean film on a clean face, at 0 K. It is strained to a common cell with at least six of its atoms to a layer, and never to a smaller one or a multiple of that, even where the two lattices match, so it usually meets the face at many different sites. The work of adhesion is the work to part them, or twice the metal's surface energy if that is less. The contact angle follows from it by the Young–Dupré equation.", "method": "r²SCAN+rVV10 with PAW at 450 eV, in the DFT code. The learned potential PET-MAD searched for the face's reconstruction and the film's placing, and DFT relaxed the lowest that it found, with the ceramic's lower half held and the film's outer layers rigid. There is no dipole correction. Each material's crystal and surface energy, and an insulator's band edges, were calculated once beforehand, and aren't among this design's timed runs.", "check_against_measurements": {"summary": "This method failed its check. On 45 pairs that would react, changes in the work of adhesion were 1.3 J/m² from those of liquid drops, mostly read at second hand, where 0.45 was allowed and predicting none gives 0.94. Under half of the large changes had the right sign. The drops' works were divided by 0.78, for temperature. A real drop lies on the products of its reaction, while this film lies on the unreacted crystal. The angle was not scored, and the height and any barrier are unchecked.", "properties": {}}, "warnings": ["A barrier below about 1 eV may be no barrier at all, since r²SCAN's Fermi level stops near its own conduction edge, which lies up to 0.8 eV below HSE06's.", "There is no Hubbard U, and no spin unless the metal is a magnet, so electrons that pass to the oxide's cations are poorly described.", "The film is perfectly ordered, and none of its elements is let gather at a face. Its contact angle is only formal."], "work_of_adhesion_J_per_m2": 0.73, "work_to_part_J_per_m2": 0.73, "work_to_part_before_sides_relax_J_per_m2": 1.53, "work_to_part_by_PET_MAD_J_per_m2": 0.58, "given_back_as_sides_relax_J_per_m2": {"film": 0.16, "ceramic": 0.64}, "contact_angle_degrees": 121, "metal_surface_energy_J_per_m2": 1.5, "ceramic_surface_energy_mean_of_both_faces_J_per_m2": 0.84, "first_layer_above_highest_ceramic_atom_angstrom": 1.54, "first_layer_to_nearest_ceramic_atom": {"Al–O": {"least_angstrom": 1.9, "mean_angstrom": 2.48, "film_atoms": 12, "film_atoms_near_the_least": 6, "near_means_within_angstrom": 0.35}, "Al–Mg": {"least_angstrom": 2.85, "mean_angstrom": 3.17, "film_atoms": 12, "film_atoms_near_the_least": 7, "near_means_within_angstrom": 0.35}, "Al–W": {"least_angstrom": 3.38, "mean_angstrom": 3.81, "film_atoms": 12, "film_atoms_near_the_least": 6, "near_means_within_angstrom": 0.35}, "Sc–O": {"least_angstrom": 2.11, "mean_angstrom": 2.18, "film_atoms": 4, "film_atoms_near_the_least": 4, "near_means_within_angstrom": 0.35}, "Sc–Mg": {"least_angstrom": 3.09, "mean_angstrom": 3.24, "film_atoms": 4, "film_atoms_near_the_least": 4, "near_means_within_angstrom": 0.35}, "Sc–W": {"least_angstrom": 3.57, "mean_angstrom": 3.74, "film_atoms": 4, "film_atoms_near_the_least": 3, "near_means_within_angstrom": 0.35}}, "in_the_top_angstrom_of_a_cell_of_the_bare_face": "2 O and 1 Mg", "area_angstrom2": 114.6, "film_principal_strains": [0.0549, -0.0576], "angle_as_laid_between_film_shortest_in_plane_bond_and_face_shortest_repeat_degrees": 0.0, "k_mesh": [3, 3, 1], "electron_barrier_with_HSE06_edges_eV": 0.46, "ceramic_HSE06_gap_on_its_mesh_eV": 4.88, "barrier_range_over_the_middle_atoms_eV": 0.44, "barrier_definition": "The bulk's HSE06 conduction edge, lined up on the electrostatic potential at the slab's middle atoms, less the slab's r²SCAN+rVV10 Fermi level. The range is the span of those atoms' line-ups. That span is between single sites of a thin, relaxed slab, and isn't the mean's error. In 173 test designs the innermost atoms alone moved the mean by at most about 0.25 eV.", "bulk_HSE06_and_r2SCAN_edges_seconds_on_16_CPUs": 31, "crystals": ["MgWO₄ is indexed in P2/c, with a = 4.668 Å, b = 5.663 Å, c = 4.911 Å, β = 90.5°, as DFT relaxed it. It started from the Crystallography Open Database's entry 9013903, which PET-MAD relaxed first.", "Al₃Sc is indexed in Pm-3m, with a = 4.079 Å, as DFT relaxed it. It started from the Materials Project's entry mp-2121, which PET-MAD relaxed first."], "structure_relaxed_by_PET_MAD": {"cell_angstrom": [[-4.834, -9.337, 0.0], [9.859, -4.668, 0.0], [0.0, 0.0, 30.312]], "elements": ["O", "O", "O", "O", "O", "O", "O", "O", "O", "O", "Mg", "Mg", "Mg", "Mg", "Mg", "W", "W", "W", "W", "W", "O", "O", "O", "O", "O", "O", "O", "O", "O", "O", "O", "O", "O", "O", "O", "O", "O", "O", "O", "O", "W", "W", "W", "W", "W", "Mg", "Mg", "Mg", "Mg", "Mg", "O", "O", "O", "O", "O", "O", "O", "O", "O", "O", "O", "O", "O", "O", "O", "O", "O", "O", "O", "O", "Mg", "Mg", "Mg", "Mg", "Mg", "W", "W", "W", "W", "W", "O", "O", "O", "O", "O", "O", "O", "O", "O", "O", "O", "O", "O", "O", "O", "O", "O", "O", "O", "O", "W", "W", "W", "W", "W", "Mg", "Mg", "Mg", "Mg", "Mg", "O", "O", "O", "O", "O", "O", "O", "O", "O", "O", "Al", "Al", "Al", "Al", "Al", "Al", "Al", "Al", "Al", "Al", "Al", "Al", "Sc", "Sc", "Sc", "Sc", "Al", "Al", "Al", "Al", "Al", "Al", "Al", "Al", "Al", "Al", "Al", "Al", "Sc", "Sc", "Sc", "Sc", "Al", "Al", "Al", "Al", "Al", "Al", "Al", "Al", "Al", "Al", "Al", "Al", "Sc", "Sc", "Sc", "Sc", "Al", "Al", "Al", "Al", "Al", "Al", "Al", "Al", "Al", "Al", "Al", "Al", "Sc", "Sc", "Sc", "Sc"], "positions_angstrom": [[2.884, -8.118, 5.506], [-2.027, -8.118, 5.506], [2.846, -3.45, 5.506], [7.794, -8.118, 5.506], [2.922, -12.786, 5.506], [4.621, -5.864, 5.5], [-0.29, -5.864, 5.5], [-0.251, -10.532, 5.5], [-0.328, -1.196, 5.5], [4.659, -10.532, 5.5], [1.317, -9.325, 6.029], [-3.593, -9.325, 6.029], [1.279, -4.656, 6.029], [6.228, -9.325, 6.029], [6.19, -4.656, 6.029], [3.752, -6.986, 6.571], [-1.159, -6.986, 6.571], [3.713, -2.318, 6.571], [-1.197, -2.318, 6.571], [3.79, -11.654, 6.571], [0.35, -8.025, 7.076], [5.299, -12.694, 7.076], [0.312, -3.357, 7.076], [5.261, -8.025, 7.076], [5.222, -3.357, 7.076], [2.237, -5.964, 7.076], [-2.674, -5.964, 7.076], [2.198, -1.295, 7.076], [7.147, -5.964, 7.076], [2.275, -10.632, 7.076], [4.667, -5.981, 8.261], [-0.244, -5.981, 8.261], [-0.205, -10.649, 8.261], [-0.282, -1.312, 8.261], [4.705, -10.649, 8.261], [2.818, -8.019, 8.265], [-2.093, -8.019, 8.265], [2.78, -3.351, 8.265], [7.728, -8.019, 8.265], [2.856, -12.688, 8.265], [1.288, -7.005, 8.715], [-3.622, -7.005, 8.715], [1.25, -2.337, 8.715], [6.199, -7.005, 8.715], [1.326, -11.674, 8.715], [3.759, -9.337, 9.537], [-1.151, -9.337, 9.537], [3.721, -4.668, 9.537], [-1.189, -4.668, 9.537], [8.632, -4.668, 9.537], [2.017, -5.802, 9.818], [-2.893, -5.802, 9.818], [1.979, -1.134, 9.818], [6.928, -5.802, 9.818], [2.056, -10.47, 9.818], [0.552, -8.203, 9.818], [5.501, -12.871, 9.818], [0.514, -3.535, 9.818], [5.463, -8.203, 9.818], [5.425, -3.535, 9.818], [2.998, -8.171, 11.195], [-1.916, -8.215, 11.164], [2.988, -3.553, 11.279], [7.895, -8.186, 11.216], [3.026, -12.867, 11.231], [4.483, -5.782, 11.257], [-0.413, -5.8, 11.179], [-0.371, -10.518, 11.279], [-0.475, -1.134, 11.214], [4.499, -10.46, 11.182], [1.317, -9.356, 11.397], [-3.599, -9.353, 11.421], [1.267, -4.67, 11.432], [6.194, -9.314, 11.409], [6.175, -4.652, 11.446], [3.709, -6.99, 12.314], [-1.185, -7.004, 12.238], [3.766, -2.392, 12.38], [8.632, -6.99, 12.308], [3.802, -11.665, 12.288], [0.343, -8.089, 12.71], [5.338, -12.66, 12.708], [0.311, -3.373, 12.783], [5.241, -8.027, 12.835], [5.305, -3.351, 12.888], [2.178, -5.971, 12.825], [-2.696, -5.942, 12.686], [2.213, -1.294, 12.828], [7.092, -5.944, 12.802], [2.266, -10.594, 12.785], [4.631, -5.962, 14.034], [-0.254, -6.029, 13.904], [-0.201, -10.688, 14.071], [-0.303, -1.284, 13.916], [4.747, -10.59, 13.873], [2.793, -8.045, 13.899], [-2.074, -7.972, 13.885], [2.789, -3.382, 14.034], [7.715, -8.006, 13.957], [2.904, -12.618, 14.042], [1.185, -7.171, 14.323], [-3.575, -6.9, 14.338], [1.239, -2.302, 14.327], [6.198, -6.951, 14.371], [1.452, -11.482, 14.446], [3.932, -9.215, 14.928], [-1.336, -9.384, 14.981], [3.403, -4.883, 15.125], [-1.101, -4.652, 14.98], [8.695, -4.646, 15.085], [1.958, -6.154, 15.676], [-2.804, -5.735, 15.51], [1.98, -1.227, 15.616], [7.068, -5.895, 15.662], [2.331, -10.262, 15.577], [0.309, -8.265, 15.547], [5.493, -12.76, 15.387], [0.348, -3.362, 15.601], [5.409, -8.058, 15.729], [5.746, -2.989, 16.084], [-4.911, -17.962, 17.417], [-5.01, -12.456, 17.411], [-0.069, -20.498, 17.809], [-0.109, -14.624, 17.835], [-7.334, -16.934, 17.869], [2.513, -15.697, 17.499], [-2.358, -19.143, 17.425], [-2.378, -13.227, 17.905], [-5.15, -15.235, 17.876], [-5.134, -9.401, 17.867], [-0.123, -17.471, 17.543], [-0.184, -11.738, 17.522], [-2.554, -10.408, 17.717], [-7.567, -14.081, 17.624], [2.304, -12.785, 17.763], [-2.533, -16.125, 17.689], [-1.714, -11.821, 20.125], [-6.629, -15.369, 20.114], [3.171, -14.244, 20.101], [-1.687, -17.709, 20.062], [-4.221, -10.753, 20.079], [0.74, -18.918, 20.036], [0.694, -13.053, 20.042], [-4.159, -16.553, 20.071], [-1.724, -8.967, 20.11], [-6.613, -12.496, 20.026], [3.194, -11.285, 20.087], [-1.668, -14.787, 20.109], [-4.149, -13.639, 20.095], [-4.23, -7.841, 20.137], [0.775, -16.028, 20.045], [0.743, -10.127, 19.945], [-3.389, -9.202, 22.457], [1.589, -17.371, 22.457], [1.541, -11.536, 22.457], [-3.341, -15.037, 22.457], [-0.924, -10.369, 22.457], [-5.806, -13.87, 22.457], [4.006, -12.703, 22.457], [-0.876, -16.204, 22.457], [-3.365, -12.119, 22.457], [-8.247, -15.62, 22.457], [1.565, -14.453, 22.457], [-3.317, -17.955, 22.457], [-5.782, -16.788, 22.457], [-5.83, -10.952, 22.457], [-0.852, -19.122, 22.457], [-0.9, -13.286, 22.457], [-4.952, -18.149, 24.812], [-5.0, -12.314, 24.812], [-0.023, -20.483, 24.812], [-0.07, -14.648, 24.812], [-7.417, -16.982, 24.812], [2.394, -15.815, 24.812], [-2.488, -19.316, 24.812], [-2.535, -13.481, 24.812], [-4.976, -15.232, 24.812], [-5.024, -9.396, 24.812], [-0.047, -17.566, 24.812], [-0.094, -11.73, 24.812], [-2.559, -10.563, 24.812], [-7.441, -14.064, 24.812], [2.37, -12.897, 24.812], [-2.512, -16.398, 24.812]]}, "structure_relaxed_by_DFT": {"cell_angstrom": [[-4.834, -9.337, 0.0], [9.859, -4.668, 0.0], [0.0, 0.0, 30.312]], "elements": ["O", "O", "O", "O", "O", "O", "O", "O", "O", "O", "Mg", "Mg", "Mg", "Mg", "Mg", "W", "W", "W", "W", "W", "O", "O", "O", "O", "O", "O", "O", "O", "O", "O", "O", "O", "O", "O", "O", "O", "O", "O", "O", "O", "W", "W", "W", "W", "W", "Mg", "Mg", "Mg", "Mg", "Mg", "O", "O", "O", "O", "O", "O", "O", "O", "O", "O", "O", "O", "O", "O", "O", "O", "O", "O", "O", "O", "Mg", "Mg", "Mg", "Mg", "Mg", "W", "W", "W", "W", "W", "O", "O", "O", "O", "O", "O", "O", "O", "O", "O", "O", "O", "O", "O", "O", "O", "O", "O", "O", "O", "W", "W", "W", "W", "W", "Mg", "Mg", "Mg", "Mg", "Mg", "O", "O", "O", "O", "O", "O", "O", "O", "O", "O", "Al", "Al", "Al", "Al", "Al", "Al", "Al", "Al", "Al", "Al", "Al", "Al", "Sc", "Sc", "Sc", "Sc", "Al", "Al", "Al", "Al", "Al", "Al", "Al", "Al", "Al", "Al", "Al", "Al", "Sc", "Sc", "Sc", "Sc", "Al", "Al", "Al", "Al", "Al", "Al", "Al", "Al", "Al", "Al", "Al", "Al", "Sc", "Sc", "Sc", "Sc", "Al", "Al", "Al", "Al", "Al", "Al", "Al", "Al", "Al", "Al", "Al", "Al", "Sc", "Sc", "Sc", "Sc"], "positions_angstrom": [[2.884, -8.118, 5.506], [-2.027, -8.118, 5.506], [2.846, -3.45, 5.506], [7.794, -8.118, 5.506], [2.922, -12.786, 5.506], [4.621, -5.864, 5.5], [-0.29, -5.864, 5.5], [-0.251, -10.532, 5.5], [-0.328, -1.196, 5.5], [4.659, -10.532, 5.5], [1.317, -9.325, 6.029], [-3.593, -9.325, 6.029], [1.279, -4.656, 6.029], [6.228, -9.325, 6.029], [6.19, -4.656, 6.029], [3.752, -6.986, 6.571], [-1.159, -6.986, 6.571], [3.713, -2.318, 6.571], [-1.197, -2.318, 6.571], [3.79, -11.654, 6.571], [0.35, -8.025, 7.076], [5.299, -12.694, 7.076], [0.312, -3.357, 7.076], [5.261, -8.025, 7.076], [5.222, -3.357, 7.076], [2.237, -5.964, 7.076], [-2.674, -5.964, 7.076], [2.198, -1.295, 7.076], [7.147, -5.964, 7.076], [2.275, -10.632, 7.076], [4.667, -5.981, 8.261], [-0.244, -5.981, 8.261], [-0.205, -10.649, 8.261], [-0.282, -1.312, 8.261], [4.705, -10.649, 8.261], [2.818, -8.019, 8.265], [-2.093, -8.019, 8.265], [2.78, -3.351, 8.265], [7.728, -8.019, 8.265], [2.856, -12.688, 8.265], [1.288, -7.005, 8.715], [-3.622, -7.005, 8.715], [1.25, -2.337, 8.715], [6.199, -7.005, 8.715], [1.326, -11.674, 8.715], [3.759, -9.337, 9.537], [-1.151, -9.337, 9.537], [3.721, -4.668, 9.537], [-1.189, -4.668, 9.537], [8.632, -4.668, 9.537], [2.017, -5.802, 9.818], [-2.893, -5.802, 9.818], [1.979, -1.134, 9.818], [6.928, -5.802, 9.818], [2.056, -10.47, 9.818], [0.552, -8.203, 9.818], [5.501, -12.871, 9.818], [0.514, -3.535, 9.818], [5.463, -8.203, 9.818], [5.425, -3.535, 9.818], [2.991, -8.181, 11.183], [-1.916, -8.223, 11.126], [2.98, -3.558, 11.244], [7.899, -8.19, 11.171], [3.027, -12.869, 11.208], [4.484, -5.796, 11.239], [-0.405, -5.808, 11.138], [-0.373, -10.523, 11.249], [-0.474, -1.13, 11.18], [4.502, -10.462, 11.161], [1.317, -9.372, 11.44], [-3.594, -9.362, 11.477], [1.27, -4.681, 11.488], [6.198, -9.31, 11.453], [6.176, -4.66, 11.49], [3.721, -7.01, 12.319], [-1.172, -7.019, 12.213], [3.773, -2.412, 12.369], [8.629, -6.99, 12.286], [3.794, -11.66, 12.286], [0.341, -8.09, 12.686], [5.335, -12.664, 12.695], [0.304, -3.369, 12.751], [5.245, -8.033, 12.803], [5.291, -3.375, 12.859], [2.206, -5.974, 12.826], [-2.678, -5.953, 12.657], [2.23, -1.299, 12.813], [7.095, -5.968, 12.776], [2.268, -10.619, 12.764], [4.638, -5.998, 14.056], [-0.241, -6.015, 13.86], [-0.188, -10.696, 14.056], [-0.296, -1.27, 13.891], [4.759, -10.584, 13.858], [2.8, -8.062, 13.916], [-2.067, -7.994, 13.845], [2.795, -3.39, 14.008], [7.726, -8.03, 13.912], [2.918, -12.624, 14.027], [1.18, -7.176, 14.322], [-3.562, -6.91, 14.307], [1.235, -2.309, 14.307], [6.217, -6.974, 14.386], [1.448, -11.508, 14.469], [3.939, -9.235, 14.966], [-1.351, -9.411, 14.965], [3.381, -4.909, 15.117], [-1.093, -4.66, 14.954], [8.726, -4.636, 15.095], [1.872, -6.152, 15.696], [-2.796, -5.755, 15.487], [1.932, -1.256, 15.631], [7.117, -5.949, 15.664], [2.343, -10.292, 15.594], [0.299, -8.273, 15.526], [5.546, -12.756, 15.384], [0.395, -3.399, 15.57], [5.489, -8.124, 15.747], [5.743, -2.975, 16.124], [-4.941, -17.972, 17.414], [-5.013, -12.517, 17.385], [-0.093, -20.538, 17.786], [-0.119, -14.607, 17.799], [-7.358, -16.91, 17.85], [2.545, -15.714, 17.506], [-2.369, -19.135, 17.435], [-2.345, -13.189, 17.918], [-5.18, -15.245, 17.882], [-5.175, -9.384, 17.892], [-0.156, -17.426, 17.54], [-0.192, -11.648, 17.528], [-2.578, -10.385, 17.707], [-7.6, -14.08, 17.551], [2.27, -12.776, 17.769], [-2.55, -16.121, 17.694], [-1.726, -11.784, 20.138], [-6.656, -15.352, 20.108], [3.147, -14.224, 20.106], [-1.704, -17.676, 20.077], [-4.245, -10.737, 20.076], [0.72, -18.908, 20.02], [0.663, -13.036, 20.04], [-4.173, -16.528, 20.074], [-1.706, -8.911, 20.089], [-6.61, -12.471, 19.991], [3.2, -11.245, 20.083], [-1.657, -14.741, 20.116], [-4.146, -13.62, 20.062], [-4.228, -7.831, 20.124], [0.775, -16.01, 20.001], [0.748, -10.1, 19.914], [-3.39, -9.161, 22.447], [1.587, -17.33, 22.447], [1.539, -11.495, 22.447], [-3.342, -14.996, 22.447], [-0.925, -10.328, 22.447], [-5.807, -13.829, 22.447], [4.004, -12.662, 22.447], [-0.878, -16.163, 22.447], [-3.366, -12.078, 22.447], [-8.248, -15.58, 22.447], [1.563, -14.413, 22.447], [-3.319, -17.914, 22.447], [-5.784, -16.747, 22.447], [-5.831, -10.911, 22.447], [-0.854, -19.081, 22.447], [-0.902, -13.246, 22.447], [-4.954, -18.108, 24.802], [-5.002, -12.273, 24.802], [-0.024, -20.442, 24.802], [-0.072, -14.607, 24.802], [-7.419, -16.941, 24.802], [2.393, -15.774, 24.802], [-2.489, -19.275, 24.802], [-2.537, -13.44, 24.802], [-4.978, -15.191, 24.802], [-5.026, -9.355, 24.802], [-0.048, -17.525, 24.802], [-0.096, -11.69, 24.802], [-2.561, -10.522, 24.802], [-7.443, -14.024, 24.802], [2.369, -12.856, 24.802], [-2.513, -16.358, 24.802]]}, "notes_on_the_results": {"warnings": ["The ceramic's top, from which the height is taken, is at its highest O, and 0.62 Å above the bare face's. Of the atoms in its outer 1 Å, 5 of 10 O have risen by 0.12 to 0.62 Å, 2 of 5 Mg have risen by 0.12 to 0.14 Å and 1 of 10 O has sunk by 0.12 Å. The rest have kept their heights within 0.1 Å.", "By PET-MAD's energies of known phases, these two would react, by 0.82 eV an atom. This is their contact before any new phase has grown."]}, "run_times": ["search of a film's placings with PET-MAD (184 atoms): 124 s on 16 vCPUs (Intel Xeon).", "r²SCAN+rVV10 relaxation of a slab, 5 runs (64 to 184 atoms): 45 to 782 s each on 16 vCPUs (AMD EPYC, Intel Xeon).", "r²SCAN+rVV10 levels of a slab (184 atoms): 183 s on 16 vCPUs (Intel Xeon)."]}